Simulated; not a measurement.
{"formula": "SrSnSi3O9", "space_group": "P-6c2", "property": "point defect", "of": {"defect": "Sr vacancy"}, "method": {"name": "HSE06 supercell at one k-point, with the atoms held where r²SCAN left them after a search in PBEsol, and corrected for its size", "program": "VASP 6.6.1, with our DFT code for the band gap and the permittivities, and pydefect 0.10.1 for the correction", "known_error": "This sort of defect wasn't checked systematically, but donors' levels deeper than 0.1 eV were 0.3 eV from measured ones on average, and anion vacancies' 0.5 eV; it binds localised holes less deeply than our study in r²SCAN, by up to 2 eV in the widest gaps."}, "notes": ["Charges from +2 to −2 were calculated, in a supercell of 84 atoms whose images lie 9.9 Å apart. There, at one mean-value k-point, away from Γ, VASP relaxed 26 defect structures with PBEsol, and then, with r²SCAN, the best at each charge that the defect held. A relaxation stops, often at its first step in the second functional, once it is predicted to gain under 4 meV more in the first or 8 meV in the second, and that gain is counted. One that runs out of steps may have up to 50 meV left. The size correction (after Kumagai and Oba) uses a static permittivity of 7.2 to 7.6 by axis.", "At a charge of 0 or above, the vacancy's holes can bond the anions around it in many ways. So further starting structures brought those anions together, or moved one towards the empty site. The most promising new structures, if any, were also relaxed in r²SCAN, and count where it finds them clearly lower. A still lower one isn't ruled out.", "The remaining notes are on the crystal's structure and ground state.", "The gap in r²SCAN is typically 20 to 30% too narrow, by our tests."], "caution": "Some of these results are doubtful; see the notes after them.", "structure": {"cell": {"a": 6.614, "c": 9.902}, "sites": [["Sr", "2a", 0, 0, 0], ["Sn", "2c", "1/3", "2/3", 0], ["Si", "6k", 0.4379, 0.0497, 0.25], ["O", "6k", 0.4157, 0.2852, 0.25], ["O", "12l", 0.0873, 0.3969, 0.1135]], "relaxed_in": "r²SCAN", "starting_structure": "a guess, made by putting other elements into another crystal's structure, and relaxing or resizing it with learned potentials"}, "values": {"host_band_gap_eV": 5.73, "stable_charges": [0, -1, -2], "further_charges_may_be_stable": true, "transition_levels": [{"charges": "0/-1", "above_valence_band_eV": null, "below_conduction_band_eV": null}, {"charges": "-1/-2", "above_valence_band_eV": 1.09, "below_conduction_band_eV": 4.64}]}, "ground_state": {"method": "r²SCAN", "program": "our DFT code", "energy_above_hull_meV_per_atom": 0, "magnetic_order": "none"}, "notes_on_the_results": {"notes": ["VASP then ran HSE06 on two of the defect's structures and on the perfect cell, with the atoms held. Those are the states that were stable in r²SCAN or might become so, and the hybrid hasn't tested any other charge. The valence-band top is the perfect cell's highest level, moved by r²SCAN's step from its k-point to the true top, and the gap of 5.7 eV is HSE06's by our DFT code. These values leave out spin–orbit coupling, which hardly changes the ground state's gap.", "As the Fermi level rises through the gap, the defect's charge goes from 0 to −1, then −2. (0/−1) isn't settled: at a charge of 0, a further hole may well be held like the one before it, but this method can't show by how much. (−1/−2) lies 1.09 eV above the valence-band top and 4.64 eV below the conduction-band bottom. It isn't known whether the defect can turn positive.", "Counting from the valence-band top, the study from r²SCAN's energies, in the same gap, has (0/−1) not settled; (−1/−2) at 2.08 eV. That study's energy at a charge of −1 isn't plain r²SCAN's, whose self-interaction tends to spread a carrier. The trapped hole's energy is taken from its orbital, as calculated in the same structure without that carrier.", "At a charge of −2, its 6 nearest O (at first 2.64 Å away) move about 0.2 Å outwards. At a charge of −1, with one unpaired electron and 77% of the atoms' spin on one O, its 6 nearest O (at first 2.64 Å away) move about 0.2 Å outwards.", "With self-interaction taken out, the study in r²SCAN traps a hole 2.08 eV from the valence-band top, at a charge of −1. Methods can differ by half an eV or more on such a carrier, even on one structure.", "HSE06 often makes so wide a gap too narrow, by a few tenths of an eV or, in the widest, by over 2 eV, so levels may lie further from one edge or both than is given, and one just inside the true gap may be missed."]}, "run_times": {"this_property": ["Our DFT code, r²SCAN single point (28 atoms, 48 k-points): 28 s on 4 vCPUs (Intel Xeon).", "Our DFT code, HSE06 single point with band energies (28 atoms, 18 k-points, bands at 1 k-point): 35 s on 16 vCPUs (AMD EPYC).", "Our DFT code, r²SCAN single point with band energies (28 atoms, 75 k-points, bands at 4 k-points): 21 s on 4 vCPUs (Intel Xeon).", "Our DFT code, r²SCAN DFPT Γ-point phonons, permittivity and Born charges with their ground state (28 atoms, 48 k-points, further k-points of its own for the field's response): 81 s on 16 vCPUs (AMD EPYC).", "pydefect, finite-size charge corrections, 32 runs: 2 to 3 s each on 4 vCPUs, summing to 84 s.", "Its runs, timed or not, include those on the perfect crystal, and the semilocal search for the defect's structures."]}}